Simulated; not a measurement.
{"title": "A matched pair for the selective deposition of ZrO₂: Zr(NMe₂)₄, with no inhibitor, on oxidised Cu and on SiO₂", "precursor": "Zr(NMe₂)₄ [tetrakis(dimethylamido)zirconium]", "series": ["Selective deposition: Zr(NMe₂)₄ [tetrakis(dimethylamido)zirconium], with no inhibitor, on two surfaces. The first is each member in turn, and the second is amorphous SiO₂ with 4.1 OH per nm²", "Selective deposition: each precursor, with no inhibitor, on two surfaces. The first is Cu₂O(100) with 5.6 bridging OH per nm² (a model of copper's native oxide), and the second is amorphous SiO₂ with 4.1 OH per nm²"], "method": "Plane-wave PAW DFT, on periodic slabs. Learned potentials quenched any glass and proposed the poses and paths, and r²SCAN+rVV10 refined the lowest, so it gives the structures, bond lengths and charges. The other functionals' energies are single points on those structures, with hybrids only where the slab has a gap. A lower pose or path may exist, and only a few sorts of first reaction were searched.", "known_errors": "Such calculations failed our test of whether they predict a measured selectivity. A kinetic rule, which we fixed beforehand, turned their energies into a call of growth on one surface, on the other, or with no selectivity. It was right for 22 of 50 published cases (44%), where always saying “no selectivity” is right for 25. Of the 25 selective cases it got 6 and had 3 backwards, and it called 9 of the other 25 selective. Where all the functionals agreed it was right for 19 of 38. On 24 further cases it got 11, as does that same guess. This tests the slabs, the energies and that rule together, and says nothing of any one energy's accuracy. The simpler comparisons of rates that are given here weren't tested themselves, and neither they nor the methods' agreement should be read as a forecast of whether or where a film grows. Each surface is one small, ideal patch, which is taken to stay as it is. A rate is that of the most reactive site that was found, however scarce, so a face with few such sites can seem as reactive as one with many. Steps, grain boundaries, dirt, later reactions, the precursor's decomposition in the gas and the growth of nuclei are left out, so a ratio of first steps' rates isn't a film's selectivity. This method's transition states missed our check against measurements: r²SCAN+rVV10 put 18 of 19, mostly of small molecules on silicon and metals, lower against the gas than experiments do, and was off by 0.38 eV on average (76% of their mean size, or 3.7 decades in a rate at 250 °C), and rev-vdW-DF2 by 0.30 eV (59%). A second check judged r²SCAN+rVV10's mean errors by pass marks that we fixed beforehand. Its measurements are mostly of small molecules, and its desorptions mostly of weakly bound ones, near 200 K. The 55 free-energy barriers to desorption from metals were 22% off, mostly too high, which passes, but is no better than guessing one value for all (rev-vdW-DF2 was 30% off, mostly too low, and misses). Without Au and Ag r²SCAN+rVV10's error is 32%, which would miss. The 31 on bare oxides and graphite were 18% off, which passes (rev-vdW-DF2 was 29% off, and misses). The 20 prefactors of desorption were 1.5 decades off, mostly too high, which only just passes, but is no better than guessing one value for all. The 16 free-energy barriers to a first reaction on metals were 26% off, mostly too low, which misses (rev-vdW-DF2 was 26% off, mostly too low, and misses). The 14 free-energy barriers to a layer's decomposition on metals were 51% off, mostly too high, which misses, and is no better than guessing one value for all (rev-vdW-DF2 was 50% off, and misses). The worst was four times too high, in a perfect layer that left its fragments no free site, and 3 more layers gave no value. The 10 chances that a precursor reacts at a collision were 4.2 decades off, too high in 8, which misses, and is no better than guessing one value for all (rev-vdW-DF2 was 4.0 decades off, too high in 8, and misses). About half of those references are our estimates from the dose that saturates a face, whereas the calculation is for its best site. The 12 chances that H₂ or CH₄ reacts at a collision with a metal were 1.6 decades off, too high in 12, which passes (rev-vdW-DF2 was 1.0 decades off, too high in 10, and passes). The 43 full layers' densities were 27% off, which misses. On metals the outcome was right for 42 of 43 molecules that react on heating, and 18 of 27 that leave whole, which misses. Another 5 of its slowest cases hadn't ended. No rate was checked for a precursor of Mo, Ru or Hf, on a native oxide, or for any precursor on a layer. The SiO₂ slab isn't in its lowest form. The values here count from the slab as it was prepared, unless they say otherwise.", "definitions": "Energies are electronic ones, in eV, with no zero-point term. A binding energy, a top and a reaction energy count from the surface and the molecule apart, and are negative where they lie lower. A reaction's top is its highest saddle, or what stands in for one, and its products may lie higher still. Its barrier is that top above the whole molecule's bound state, as it's given. No barrier was searched between that state and the gas or a path's start, so the desorption barrier is taken as the binding's size. A reaction's values are those of the site where its path was followed, and its product may lie lower at another. A table of the fastest reaction's rates takes each method's own fastest at each temperature. A star marks what is bound to the surface, and ·H a molecule or ligand that has taken up a hydrogen.", "rates": {"about": "Rates are by transition-state theory, from each named method's energies on r²SCAN+rVV10's structures, with a value for each temperature. The spread is the range of the methods' logarithms. rev-vdW-DF2 and optB88-vdW are close kin, so their agreement shows little. Gases are ideal, with their translation, rigid rotation, symmetry number and spin. Calculated vibrations are r²SCAN+rVV10's harmonic ones, of the whole molecule and of the surface's light atoms that it engages. A small imaginary one counts as real, and any under 50 cm⁻¹ is raised to that. Estimated vibrations come from a rule of ours, which turns a gas's rigid motions into soft vibrations and is fitted to calculated ones, so their prefactors are only typical ones. On 919 calculated states, most of them outside that fit, it misses the free energy's thermal part by 12% on average (about 13-fold in a rate at 280 °C), and by far more with bulky ligands, so it's shifted to match a like calculated state where there is one. Every site is taken to cover 0.2 nm², to match the calculated one, to ignore its neighbours and to trap each molecule that strikes it while it's empty. Desorption follows from that by detailed balance. “At once” marks a constant over kT/h, about 10¹³ s⁻¹, where this theory fails and no spread is given. A reaction's rate is how fast an unreacted site is converted for good, if that were its only reaction. A product can fall back until its by-product leaves, or until a further step uses it up, which is assumed to take a second. Only the time that a site spends unreacted is counted, so a rate can exceed that step's. A reaction with no barrier, whose product lies below the bound molecule, is taken straight from the gas, with no wait as that molecule, so its rate is an upper limit. The rate includes the wait for a molecule, so it can't exceed the collisions, and methods that all reach that limit may still differ on the barrier. Tunnelling, other conformers and a weakly bound molecule's free gliding are left out, so the spread isn't the whole error. These are single steps on an ideal face, and not rates of growth.", "celsius": [150, 250, 350], "pressures_Pa": {"precursor": 10}}, "surfaces": {"oxidised Cu": {"is": "Cu₂O(100) with 5.6 bridging OH per nm² (a model of copper's native oxide)", "note": "A real native oxide is disordered, can have Cu(II) at its top, and has the metal beneath it. This slab has none of those, and no Cu that lacks a bond.", "slab's_band_edges_from_the_vacuum_eV": {"r²SCAN+rVV10": {"highest_filled": -4.16, "lowest_empty": -3.0}, "HSE06-D3(BJ)": {"highest_filled": -4.9, "lowest_empty": -2.51}}}, "SiO₂": {"is": "amorphous SiO₂ with 4.1 OH per nm²", "note": "This is one patch of 1.5 nm² of one glass, whose sites differ from each other and from other patches'. It has strained small rings, and hollows about 5 Å deep.", "slab's_band_edges_from_the_vacuum_eV": {"r²SCAN+rVV10": {"highest_filled": -8.15, "lowest_empty": -1.93}, "HSE06-D3(BJ)": {"highest_filled": -9.09, "lowest_empty": -1.75}}}}, "precursor_on_the_clean_surfaces": {"oxidised Cu": {"cell": "1.43 nm², 120 atoms before the gas, 1×1 k-points and 540 eV", "doubts": ["Some of these results are doubtful; see the notes after them."], "whole_molecule": {"held_by": "2 bonds between its Zr and the face's O, 2 bonds between its N and the face's Cu and 1 hydrogen bond between its N and the face's H", "shortest_distances_Å": {"its Zr to the face's O": 2.2, "its N to the face's Cu": 1.89, "its N to the face's H": 2.36}, "its_most_stretched_bond": "Zr–N, by 17%", "bader_charge_of_the_bound_molecule_e": 0.26, "binding_energy_eV": {"r²SCAN+rVV10": -1.81, "rev-vdW-DF2": -1.17, "optB88-vdW": -1.54, "HSE06-D3(BJ)": -1.54, "spread": "0.64 eV (35%)"}, "vibrations": "calculated", "desorption": {"log10_prefactor_per_second_at_250_C": 23.2, "log10_rate_constant_per_second": {"r²SCAN+rVV10": [3.1, 6.9, 9.5], "rev-vdW-DF2": [10.6, 13.0, "at once"], "optB88-vdW": [6.2, 9.4, 11.6], "HSE06-D3(BJ)": [6.2, 9.4, 11.6], "spread": [7.5, 6.1, null]}}}, "fastest_reaction_by_r²SCAN+rVV10_at_250_C": {"equation": "O–H* + Zr(NMe₂)₄ → O–Zr(NMe₂)₃* + HNMe₂", "doubts": ["Some of these results are doubtful; see the notes after them."], "sort": "exchange of its NMe₂ with the face's O–H", "reaction_energy_with_the_by_product_in_the_gas_eV": {"r²SCAN+rVV10": -1.78, "rev-vdW-DF2": -1.52, "optB88-vdW": -1.76, "HSE06-D3(BJ)": -1.97, "spread": "0.45 eV (25%)"}, "desorption_barrier_of_the_by_product_eV": {"r²SCAN+rVV10": 0.95, "rev-vdW-DF2": 0.76, "optB88-vdW": 0.9, "HSE06-D3(BJ)": 0.83, "spread": "0.19 eV (20%)"}, "vibrations": "calculated", "notes_on_the_results": {"doubts": ["No barrier was found on the path to its product, so its rate is an upper limit.", "Its path starts from a shallow minimum 0.35 eV above the bound molecule in r²SCAN+rVV10, so a molecule that has settled needs at least that much."]}}, "log10_rate_of_the_fastest_reaction_per_site_per_second": {"r²SCAN+rVV10": [4.2, 4.1, 4.1], "rev-vdW-DF2": [4.2, 4.1, 4.1], "optB88-vdW": [4.2, 4.1, 4.1], "HSE06-D3(BJ)": [4.2, 4.1, 4.1], "spread": [0.0, 0.0, 0.0]}, "other_reactions": [{"equation": "Zr(NMe₂)₄ → Zr(NMe₂)₃* + NMe₂*, with further changes of bonds", "doubts": ["Some of these results are doubtful; see the notes after them."], "r²SCAN+rVV10": {"top_eV": -1.25, "reaction_energy_eV": -2.19}, "notes_on_the_results": {"doubts": ["At 250 °C its product mostly falls back.", "Its saddle is very loose, or another motion's.", "Bonds other than its own changed too, and the energies include that.", "On its path the molecule comes near its periodic image, so the values include that contact.", "Its reaction energy is that of a lower form of the product, to which no way was calculated."]}}], "notes_on_the_results": {"doubts": ["The face has rearranged under the bound molecule, in that 2 of its Cu–O bonds parted. The binding includes that, and no barrier to it was searched for."]}}}, "comparison": {"about": "These are calculated steps on ideal slabs, and no forecast of whether or where a film grows, even where the methods agree. A rule that we built on such steps called 22 of 50 published cases of selective deposition rightly (44%), where always saying “no selectivity” gets 25. What follows comes from the same states as the rates above. The precursor's uptake is how often an empty site gains it for at least a second. Where the bound molecule stays that long, every collision is assumed to count, less any that a calculated saddle before that state turns back. Otherwise it's the collisions times the chance of its likeliest reaction that leaves its central atom there. It has a range where a product can fall back or carry that atom off, or where the whole molecule, if it ignored its neighbours, would fill most sites but leaves within a second, as the further step that uses that state up takes a second or no time. Where r²SCAN+rVV10 has a by-product leave within that second, its calculated exit is the further step, and gives no range.", "log10_of_the_precursor's_uptake_on_oxidised Cu_over_that_on_SiO₂": {"r²SCAN+rVV10": [0.0, 0.0, 0.0], "rev-vdW-DF2": [0.0, 0.0, 0.0], "optB88-vdW": [0.0, 0.0, 0.0], "HSE06-D3(BJ)": [0.0, 0.0, 0.0], "spread": [0.0, 0.0, 0.0]}, "at_250_C": "By r²SCAN+rVV10, on oxidised Cu the precursor is taken up by reacting (O–H* + Zr(NMe₂)₄ → O–Zr(NMe₂)₃* + HNMe₂), at about 10^4 s⁻¹. On oxidised Cu DFT didn't search for a barrier on the way to that path's start, so the rate may be too high. On SiO₂ the precursor is taken up by reacting (O–H* + Zr(NMe₂)₄ → O–Zr(NMe₂)₃* + HNMe₂, with further changes of bonds), at about 10^4 s⁻¹. On SiO₂ DFT didn't search for a barrier on the way to that path's start, so the rate may be too high. Its calculated uptake is within tenfold on the two by all 4 methods. It's over 1 s⁻¹ on both by all 4 methods."}, "run_times": {"about": "Measured hours of all the calculations that this pair draws on, most of which other records share. A card is a GPU.", "programs": ["dft", "dft", "PET-MAD-S 1.6.0", "simple-dftd3 1.7"], "r²SCAN+rVV10": {"core_hours": 361.2}, "rev-vdW-DF2": {"core_hours": 12.07}, "optB88-vdW": {"core_hours": 6.68}, "HSE06-D3(BJ)": {"core_hours": 55.78, "card_hours": 0.01}, "ωB97M-V": {"core_hours": 11.18, "card_hours": 0.01}, "searches, and other runs": {"core_hours": 159.73, "card_hours": 0.13}}}